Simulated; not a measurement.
{"formula": "LaMg3Ni", "space_group": "P2_1/m", "property": "optical response and colour of a metal", "method": {"name": "r²SCAN", "program": "dft", "known_error": "In our tests on 21 metals, its reflectance near 633 nm missed the measured one by 4 percentage points in the median, but by 19 to 28 in copper, TiN and AuAl₂, and in an earlier test by 38 in VN."}, "notes": ["The spectrum is that of independent particles, without local fields or spin–orbit coupling. The free electrons' damping isn't calculated, but taken as 0.1 eV. The transitions between bands are smeared by 0.1 eV, and their lifetimes, which would smooth peaks and dips, are left out.", "A reflectance is a flat surface's at normal incidence, and the colour is that of its mirror reflection in daylight. They and ε are means over polarisations. The film is free-standing and has that mean ε, and the sunlight is AM1.5G. The sphere is far smaller than the wavelength, and a value for a range is a mean over photon energy.", "r²SCAN misplaces the f levels of La, so the transitions from or to them are unreliable.", "The lowest plasmon is taken as the first energy at which ε₁ rises through zero with an ε₂ under 2, or under 5 if that zero is sharp. The strongest peak of energy loss can lie far higher. Over 8 eV ε₁ often grazes zero, so the plasmon can be many eV wide, and another zero could have counted. Its energy hasn't been tested against measurement."], "structure": {"cell": {"a": 5.477, "b": 5.961, "c": 7.342, "beta": 108.77}, "sites": [["La", "2e", 0.0891, 0.25, 0.3968], ["Mg", "2e", 0.0356, 0.25, 0.886], ["Mg", "4f", 0.4833, 0.5031, 0.2044], ["Ni", "2e", 0.6666, 0.25, 0.525]], "relaxed_in": "r²SCAN", "starting_structure": "a calculated one from the Alexandria database"}, "values": {"unscreened_plasma_energy_of_free_electrons_eV": 3.11, "least_unscreened_plasma_energy_over_polarisations_eV": 2.63, "polarisation_of_plasmon_and_onset": "in the direction in which the crystal conducts best", "lowest_plasmon_eV": 11.05, "interband_onset_eV": null, "reflectance_percent": {"450 nm": 62, "550 nm": 63, "633 nm": 65, "650 nm": 65}, "permittivity_at_633_nm": {"ε1": -9.9, "ε2": 20}, "interband_ε2": {"0.5 eV": 83, "0.75 eV": 64, "1 eV": 53, "1.25 eV": 37, "1.5 eV": 29, "2 eV": 19, "3 eV": 11, "5 eV": 3.6}, "plasmonic_quality_−ε1/ε2_at_633_nm": 0.5, "colour_CIELAB": {"L*": 83, "a*": 1, "b*": 1, "C*": 1}, "sunlight_absorbed_by_an_opaque_piece_percent": 34, "daylight_through_a_10_nm_film_percent": 23, "width_of_hyperbolic_range_eV": 0.0, "absorption_of_a_small_sphere_in_water_um2_per_um3": {"400 to 700 nm": 17, "700 to 1350 nm": 4.2}, "mean_interband_ε2_from_800_to_2500_nm": 52}, "ground_state": {"method": "r²SCAN", "program": "dft", "energy_above_hull_meV_per_atom": 34, "magnetic_order": "none"}, "notes_on_the_results": {"notes": ["The free electrons' plasma energy is 3.11 eV (3.5 at 9° from c, 3.2 along b and 2.6 nearly perpendicular to the bc plane). The plasmon is given for light polarised in the direction in which the crystal conducts best. With the transitions between bands, the lowest plasmon lies at 11.05 eV, where that polarisation's ε₁ rises through zero and ε₂, with the free electrons' part, is 0.51.", "For light polarised in the direction in which the crystal conducts best, the ε₂ of the transitions between bands is already over 1 at 0.3 eV, the lowest energy that is looked at, so no onset is given. A clear window, in which it stays under 1 just above the plasmon, is looked for only where the plasmon lies under 5 eV.", "At 633 nm, depending on the polarisation, the reflectance runs from 62 to 67%, a contrast of 5 points.", "The absorption of a small sphere of it in water has no strong, clear peak between 0.5 and 5 eV, but rises to 148 μm² per μm³ by 5 eV. The sphere's plasmon needs ε₁ near −3.5 and a small ε₂.", "From 0.3 eV, the lowest energy that is looked at, to 0.98 eV, ε₁ is negative for one polarisation and positive for another. But to count as hyperbolic it has to be larger in size than ε₂ in both, and no such range is 0.05 eV wide. Within that stretch it comes nearest at 0.44 eV, where ε is −28 + 102i along c and 23 + 100i perpendicular to the bc plane."]}, "run_times": {"this_property": ["r²SCAN single point with independent-particle optics (10 atoms, 280 k-points, 140-point k-mesh for the optics, 158 bands, k·p interpolation between the k-points): 41 s on 16 vCPUs (AMD EPYC)."]}}